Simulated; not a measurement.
{"formula": "HfTiN2", "space_group": "I4_1/amd", "property": "optical response and colour of a metal", "method": {"name": "r²SCAN", "program": "dft", "known_error": "In our tests on 21 metals, its reflectance near 633 nm missed the measured one by 4 percentage points in the median, but by 19 to 28 in copper, TiN and AuAl₂, and in an earlier test by 38 in VN."}, "notes": ["The spectrum is that of independent particles, without local fields or spin–orbit coupling. The free electrons' damping isn't calculated, but taken as 0.1 eV. The transitions between bands are smeared by 0.1 eV, and their lifetimes, which would smooth peaks and dips, are left out.", "A reflectance is a flat surface's at normal incidence, and the colour is that of its mirror reflection in daylight. They and ε are means over polarisations. The film is free-standing and has that mean ε, and the sunlight is AM1.5G. The sphere is far smaller than the wavelength, and a value for a range is a mean over photon energy.", "The lowest plasmon is taken as the first energy at which ε₁ rises through zero with an ε₂ under 2, or under 5 if that zero is sharp. The strongest peak of energy loss can lie far higher. Over 8 eV ε₁ often grazes zero, so the plasmon can be many eV wide, and another zero could have counted. Its energy hasn't been tested against measurement."], "values": {"unscreened_plasma_energy_of_free_electrons_eV": 7.34, "least_unscreened_plasma_energy_over_polarisations_eV": 6.18, "polarisation_of_plasmon_and_onset": "across c", "lowest_plasmon_eV": 15.71, "interband_onset_eV": null, "reflectance_percent": {"450 nm": 32, "550 nm": 71, "633 nm": 88, "650 nm": 89}, "permittivity_at_633_nm": {"ε1": -9.6, "ε2": 2.1}, "interband_ε2": {"0.5 eV": 86, "0.75 eV": 16, "1 eV": 5.6, "1.25 eV": 2.9, "1.5 eV": 2.0, "2 eV": 1.4, "3 eV": 3.0, "5 eV": 4.8}, "plasmonic_quality_−ε1/ε2_at_633_nm": 4.5, "colour_CIELAB": {"L*": 87, "a*": 2, "b*": 37, "C*": 37}, "sunlight_absorbed_by_an_opaque_piece_percent": 22, "daylight_through_a_10_nm_film_percent": 70, "width_of_hyperbolic_range_eV": 0.0, "absorption_of_a_small_sphere_in_water_um2_per_um3": {"400 to 700 nm": 51, "700 to 1350 nm": 1.3}, "mean_interband_ε2_from_800_to_2500_nm": 14}, "structure": {"origin_choice": 2, "cell": {"a": 4.407, "c": 8.779}, "sites": [["Hf", "4a", 0, 0.75, 0.125], ["Ti", "4b", 0, 0.25, 0.375], ["N", "8e", 0, 0.25, 0.1267]], "relaxed_in": "r²SCAN", "starting_structure": "a calculated one from the Alexandria database"}, "ground_state": {"method": "r²SCAN", "program": "dft", "energy_above_hull_meV_per_atom": 39, "magnetic_order": "none"}, "notes_on_the_results": {"notes": ["The free electrons' plasma energy is 7.34 eV (7.9 across c and 6.2 along c). The plasmon is given for light polarised across c, where the crystal conducts best. That polarisation's ε₁ first rises through zero at 2.84 eV, but with an ε₂ of 3.1 that is too damped to count as a plasmon. With such a loss a zero counts only if its width is under a fifth of its energy, and this one's width is 1.24 eV. The lowest zero that is sharp, or has little loss, is the plasmon at 15.71 eV.", "For light polarised across c, the ε₂ of the transitions between bands is already over 1 at 0.3 eV, the lowest energy that is looked at, so no onset is given. A clear window, in which it stays under 1 just above the plasmon, is looked for only where the plasmon lies under 5 eV.", "At 633 nm, depending on the polarisation, it reflects 86% across c and 92% along c, a contrast of 6 points.", "Between 0.5 and 5 eV, a small sphere of it in water absorbs with its most prominent peak at 2.35 eV, where its cross-section for each volume is 98 μm² per μm³ and ε is −3.6 + 2.4i for the polarisation that absorbs most. The sphere's plasmon needs ε₁ near −3.5 and a small ε₂.", "From 2.85 eV to 3.11 eV, ε₁ is negative for one polarisation and positive for another. But to count as hyperbolic it has to be larger in size than ε₂ in both, and no such range is 0.05 eV wide. Within that stretch it comes nearest at 3.04 eV, where ε is 0.54 + 3.4i across c and −0.44 + 2.7i along c."]}, "run_times": {"this_property": ["r²SCAN single point with independent-particle optics (8 atoms, 800 k-points, 49 empty bands): 25 min on 4 vCPUs (AMD EPYC)."]}}